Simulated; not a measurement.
{"formula": "PbSn3Te4", "space_group": "Cmmm", "property": "band gap", "method": {"name": "HSE06, without phonons or spin–orbit coupling, but for the values that name the coupling", "program": "dft"}, "notes": ["The change that spin–orbit coupling makes to the gap is from HSE06 made self-consistent with it.", "In our tests on 16 gaps under 4 eV, HSE06 with the coupling was 0.2 eV narrower than measured on average, and it can be 1 eV narrower in an ionic crystal."], "caution": "Some of these results are doubtful; see the notes after them.", "values": {"band_gap_eV": 0.24, "gap_type": "direct", "valence_top_at": "Γ", "conduction_bottom_at": "Γ", "least_direct_gap_eV": 0.24, "band_gap_with_spin_orbit_eV": 0.0}, "structure": {"cell": {"a": 9.016, "b": 12.749, "c": 4.507}, "sites": [["Pb", "2a", 0, 0, 0], ["Sn", "2b", 0.5, 0, 0], ["Sn", "4f", 0.25, 0.25, 0.5], ["Te", "4h", 0.2554, 0, 0.5], ["Te", "4i", 0, 0.2526, 0]], "relaxed_in": "r²SCAN+rVV10", "starting_structure": "a calculated one from the Alexandria database"}, "ground_state": {"method": "r²SCAN+rVV10", "program": "dft", "energy_above_hull_meV_per_atom": 5, "band_gap_eV": 0.1, "band_gap_with_spin_orbit_eV": 0.0, "magnetic_order": "none"}, "notes_on_the_results": {"notes": ["With the coupling, any gap is under 0.05 eV."], "on_the_method": {"known_error": "In our tests on 27 semiconductors to which it gave under 1 eV, HSE06 missed the measured gap by 0.2 eV on average."}}, "run_times": {"this_property": ["HSE06 single point with band energies, 13 runs (8 atoms): from 11 s (16 k-points, bands at 2 k-points) to 29 s (54 k-points, bands at 4 k-points) on 16 vCPUs (AMD EPYC), summing to 4.6 min.", "HSE06+SOC single point with band energies (8 atoms, 45 k-points, bands at 3 k-points): 75 s on 32 vCPUs (AMD EPYC).", "Together these used 1.9 vCPU-hours."]}}